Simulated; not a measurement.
{"formula": "CsKCN2", "space_group": "Cm", "property": "band gap", "method": {"name": "HSE06, without phonons or spin–orbit coupling, but for the values that name the coupling", "program": "dft", "known_error": "In our tests on 150 semiconductors to which it gave 1 to 4 eV, HSE06 missed the measured gap by 0.3 eV on average, and was up to about 1 eV too narrow in ionic ones."}, "notes": ["Coordinates of k are in the reciprocal axes of the conventional cell."], "values": {"band_gap_eV": 3.97, "gap_type": "indirect", "valence_top_at": "zone-boundary point k = (1, 0, −0.5)", "conduction_bottom_at": "Γ", "least_direct_gap_eV": 4.0, "least_direct_gap_at": "Γ", "band_gap_with_spin_orbit_eV": 3.97}, "structure": {"cell": {"a": 6.408, "b": 6.097, "c": 5.881, "beta": 107.32}, "sites": [["Cs", "2a", 0, 0, 0], ["K", "2a", 0.3715, 0, 0.5746], ["C", "2a", 0.6486, 0, 0.2689], ["N", "2a", 0.5093, 0, 0.0721], ["N", "2a", 0.7888, 0, 0.4666]], "relaxed_in": "r²SCAN", "starting_structure": "a calculated one from the Open Quantum Materials Database"}, "ground_state": {"method": "r²SCAN", "program": "dft", "energy_above_hull_meV_per_atom": 38, "band_gap_eV": 3.3, "magnetic_order": "none"}, "notes_on_the_results": {"notes": ["Spin–orbit coupling doesn't change the gap in r²SCAN on this structure, and so is taken not to change HSE06's."]}, "run_times": {"this_property": ["HSE06 single point with band energies (5 atoms, 45 k-points, bands at 6 k-points): 10 s on 16 vCPUs (Intel Xeon).", "r²SCAN+SOC single point with band energies (5 atoms, 100 k-points, with a search for the band edges over many further k-points): 13 s on 16 vCPUs (Intel Xeon).", "Together these used 6.1 vCPU-minutes.", "Of these, the runs added for a study of the band edges with spin–orbit coupling (methods run: r²SCAN+SOC) used 3.5 vCPU-minutes.", "A calculation may also rest on runs that weren't added for it."]}}